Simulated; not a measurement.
{"formula": "VP2O7", "space_group": "P2_1", "property": "dielectric response", "method": {"name": "r²SCAN+U (U = 1 eV on V) finite displacements for the vibrations and the Born charges, by forces and Berry phases, and HSE06 perturbation theory for the electronic permittivity, at 0 K, in its magnetic order", "program": "dft", "known_error": "In our tests of this method on magnetic insulators in which HSE06 gave a value, most of them with a U, the electronic permittivity was typically 5% from the measured one (12 crystals, whose mean errors reached 10%), and the static one typically 7% (15, many measured at room temperature, whose mean errors reached 21%)."}, "notes": ["Perturbation theory here doesn't take r²SCAN with spin, so the electronic permittivity is HSE06's, on the same structure.", "The indices and the reflectance, at normal incidence, hold well below the gap and above the vibrations, and the polarisability is by Clausius and Mossotti's relation. A single permittivity is a mean over directions, and the single index and the reflectance follow from the mean electronic permittivity. The principal indices are listed lowest first, and the birefringence is their spread.", "Tensors have x along a and y in the plane of a and b, and a Born tensor is that of the atom at its site's listed position, with a row for each direction of the field. An element's sites are numbered in the structure's order.", "The listed frequencies are harmonic, at Γ and transverse, with each degenerate set given once. Stability away from Γ wasn't calculated.", "The static permittivity is for a cell that keeps its shape, so it leaves out any part from a piezoelectric strain.", "The remaining notes are on the crystal's structure and ground state.", "r²SCAN+U can choose the wrong magnetic order, or give one to a crystal that really has none.", "A U can give moments to a compound with one d electron that really has none, as it does the metal SrVO₃, and VO₂, whose ions really pair."], "caution": "Some of these results are doubtful; see the notes after them.", "values": {"static_permittivity": 10.9, "electronic_permittivity": 3.34, "ionic_permittivity": 7.61, "refractive_index": 1.83, "principal_refractive_indices": [1.747, 1.828, 1.903], "birefringence": 0.156, "reflectance_below_the_gap": 0.086, "electronic_polarisability_Å3_per_formula_unit": 13.2, "static_permittivity_tensor": [[13.1, 0, -1.85], [0, 11.4, 0], [-1.85, 0, 8.34]], "electronic_permittivity_tensor": [[3.56, 0, -0.17], [0, 3.34, 0], [-0.17, 0, 3.11]], "born_charges_e": [{"site": "V", "mean": 5.73, "tensor": [[6.26, 1.2, -0.26], [-0.85, 5.94, 0.12], [-0.76, -0.08, 4.99]]}, {"site": "P1", "mean": 4.75, "tensor": [[5.03, 0.08, -0.76], [-0.69, 4.45, 1.43], [0.23, 1.0, 4.77]]}, {"site": "P2", "mean": 4.54, "tensor": [[5.28, 0.06, -0.35], [-0.99, 4.43, 1.64], [-0.26, 1.74, 3.92]]}, {"site": "O1", "mean": -2.41, "tensor": [[-3.51, -1.72, 1.08], [-1.39, -2.27, 0.85], [0.85, 0.77, -1.45]]}, {"site": "O2", "mean": -2.26, "tensor": [[-1.23, 0.34, 0.6], [0.42, -2.41, -2.01], [0.32, -1.86, -3.16]]}, {"site": "O3", "mean": -2.1, "tensor": [[-2.97, -1.0, -0.96], [-0.88, -1.74, -0.8], [-0.97, -0.93, -1.57]]}, {"site": "O4", "mean": -2.07, "tensor": [[-1.65, 0.8, 0.54], [1.05, -2.96, -1.11], [0.65, -1.34, -1.59]]}, {"site": "O5", "mean": -1.88, "tensor": [[-1.47, 0.12, -0.6], [0.21, -1.43, 0.67], [-0.65, 0.52, -2.73]]}, {"site": "O6", "mean": -2.31, "tensor": [[-3.06, -1.18, 1.29], [-1.3, -2.07, 1.07], [1.21, 0.89, -1.81]]}, {"site": "O7", "mean": -2.0, "tensor": [[-2.69, -1.22, -0.59], [-0.92, -1.94, -0.57], [-0.61, -0.58, -1.37]]}], "infrared_active_frequencies_cm-1": [73, 91, 122, 150, 165, 181, 187, 207, 207, 234, 240, 249, 254, 256, 282, 291, 304, 320, 332, 349, 357, 359, 374, 379, 403, 415, 432, 438, 467, 503, 507, 510, 517, 536, 542, 572, 576, 604, 608, 619, 628, 765, 792, 918, 930, 970, 982, 1010, 1017, 1048, 1050, 1070, 1089, 1100, 1102, 1133, 1256], "permittivity_that_each_adds": [0.02, 0.01, 0.0, 0.05, 0.03, 0.0, 0.0, 0.02, 0.01, 0.03, 0.11, 0.43, 0.17, 0.18, 0.6, 0.03, 0.15, 2.03, 0.09, 0.96, 0.34, 0.14, 0.0, 0.19, 0.02, 0.01, 0.04, 0.01, 0.08, 0.2, 0.05, 0.03, 0.0, 0.01, 0.05, 0.1, 0.02, 0.01, 0.0, 0.0, 0.11, 0.04, 0.0, 0.04, 0.16, 0.0, 0.31, 0.18, 0.02, 0.04, 0.01, 0.25, 0.12, 0.05, 0.0, 0.03, 0.0], "other_optical_frequencies_cm-1": [], "highest_polar_longitudinal_frequency_cm-1": 1266}, "structure": {"cell": {"a": 4.803, "b": 7.908, "c": 6.891, "beta": 105.98}, "sites": [["V", "2a", 0.2122, 0, 0.2263], ["P", "2a", 0.2335, 0.2689, 0.602], ["P", "2a", 0.3927, 0.6822, 0.0094], ["O", "2a", 0.0294, 0.8251, 0.3296], ["O", "2a", 0.1358, 0.1669, 0.4111], ["O", "2a", 0.1559, 0.5511, 0.9634], ["O", "2a", 0.2799, 0.8604, 0.0145], ["O", "2a", 0.4111, 0.1391, 0.7687], ["O", "2a", 0.4117, 0.1721, 0.1317], ["O", "2a", 0.4257, 0.4189, 0.5903]], "relaxed_in": "r²SCAN+U (U = 1 eV on V)", "starting_structure": "a measured one from the Crystallography Open Database"}, "ground_state": {"method": "r²SCAN+U", "program": "dft", "energy_above_hull_meV_per_atom": 0, "magnetic_order": "ferromagnetic", "kind_of_order_is_decided_in_this_method": false}, "notes_on_the_results": {"notes": ["Of the 7.61 that the ions add to the mean permittivity, 2.03 comes from the vibration at 320 cm⁻¹ (kinetic energy 53% O and 44% V) and 0.96 from that at 349 cm⁻¹ (76% O and 20% V). The lowest vibration that adds 0.1 or more is at 240 cm⁻¹ (62% O, 21% V and 18% P), and adds 0.11. The polar vibrations' mean frequency, weighted by what each adds and taken over inverse squares, is 343 cm⁻¹. That leaves out those under 165 cm⁻¹, which together add only 0.08.", "The lowest optical vibration's kinetic energy is 64% O and 30% P, and the highest one's 61% O and 39% P.", "Where the gap without exact exchange is narrow or closed, as it is here, HSE06's electronic permittivity can be far off.", "For comparison, the crystal was relaxed again and calculated wholly in PBEsol, with a U of 2.4 eV on V. Its volume there is 1.1% larger. Its gap on the k-mesh is then 1.10 eV. That gives a mean electronic permittivity of 4.00 and a static one of 12.0, with the lowest vibration at 71 cm⁻¹. That relaxation, and any run in PBEsol with phonons or Berry phases, count in this record's times, but not in its values.", "The remaining notes are on the crystal's structure and ground state.", "The magnetic order is undecided, since the lowest states are too close to rank with confidence.", "The gap depends on the order: in r²SCAN+U and on the same k-points, another state, with opposed spins and no net moment, has a gap that is 0.26 eV wider."]}, "run_times": {"this_property": ["r²SCAN+U finite-difference Γ-point phonons with their ground state (20 atoms, 108 k-points, spin-polarised): 40 min on 16 vCPUs (AMD EPYC).", "r²SCAN+U single point with Berry-phase polarisation, 61 runs (20 atoms, 240 k-points, spin-polarised): 34 to 90 s each on 16 vCPUs, summing to 61 min.", "HSE06 single point (20 atoms, 36 k-points, spin-polarised): 7.3 min on 16 vCPUs (AMD EPYC).", "HSE06 DFPT permittivity and Born charges with their ground state (20 atoms, 36 k-points, further k-points of its own for the field's response, spin-polarised): 5.2 min on 32 vCPUs (AMD EPYC).", "PBEsol+U single point, 4 runs (20 atoms, spin-polarised): from 15 s (20 k-points, light settings) to 32 s (40 k-points) on 4 vCPUs (AMD EPYC), summing to 85 s.", "PBEsol+U single point (20 atoms, 144 k-points, spin-polarised): 24 s on 16 vCPUs (AMD EPYC).", "PBEsol+U search for the lowest filling of the orbitals, 2 runs (20 atoms, 12 k-points, spin-polarised, light settings): 18 s to 1.8 min each on 4 vCPUs (AMD EPYC).", "PBEsol+U relaxation (20 atoms, 40 k-points, spin-polarised, 8 steps): 22 s on 16 vCPUs (AMD EPYC).", "PBEsol+U single point with band energies, 2 runs (20 atoms, 144 k-points, spin-polarised): 22 s (bands at 6 k-points) and 46 s (bands at 109 k-points) on 16 vCPUs (AMD EPYC).", "PBEsol+U DFPT Γ-point phonons, permittivity and Born charges with their ground state (20 atoms, 108 k-points, further k-points of its own for the field's response, spin-polarised): 4.7 min on 16 vCPUs (AMD EPYC).", "Together these used 34 vCPU-hours."]}}